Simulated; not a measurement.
{"title": "A matched pair for the selective deposition of Mo: MoCl₅, with MeSO₃H as the inhibitor, on TiN(100) and on Al₂O₃", "precursor": "MoCl₅ [molybdenum pentachloride]", "inhibitor": "MeSO₃H [methanesulfonic acid]", "co-reactant": "H₂ [hydrogen]", "series": ["Selective deposition: MoCl₅ [molybdenum pentachloride], after each inhibitor, on two surfaces. The first is bare TiN(100), and the second is amorphous Al₂O₃ with 7.2 OH per nm²"], "method": "Plane-wave PAW DFT, on periodic slabs. Learned potentials quenched any glass and proposed the poses and paths, and r²SCAN+rVV10 refined the lowest, so it gives the structures, bond lengths and charges. The other functionals' energies are single points on those structures, with hybrids only where the slab has a gap. A lower pose or path may exist, and only a few sorts of first reaction were searched. On a layer those were up to three sorts at what is left of the surface, and one attack on the inhibitor.", "known_errors": "Such calculations failed our test of whether they predict a measured selectivity. A kinetic rule, which we fixed beforehand, turned their energies into a call of growth on one surface, on the other, or with no selectivity. It was right for 22 of 50 published cases (44%), where always saying “no selectivity” is right for 25. Of the 25 selective cases it got 6 and had 3 backwards, and it called 9 of the other 25 selective. Where all the functionals agreed it was right for 19 of 38. On 24 further cases it got 11, as does that same guess. This tests the slabs, the energies and that rule together, and says nothing of any one energy's accuracy. The simpler comparisons of rates that are given here weren't tested themselves, and neither they nor the methods' agreement should be read as a forecast of whether or where a film grows. Each surface is one small, ideal patch, which is taken to stay as it is. A rate is that of the most reactive site that was found, however scarce, so a face with few such sites can seem as reactive as one with many. Steps, grain boundaries, dirt, later reactions, the precursor's decomposition in the gas and the growth of nuclei are left out, so a ratio of first steps' rates isn't a film's selectivity. This method's transition states missed our check against measurements: r²SCAN+rVV10 put 18 of 19, mostly of small molecules on silicon and metals, lower against the gas than experiments do, and was off by 0.38 eV on average (76% of their mean size, or 3.7 decades in a rate at 250 °C), and rev-vdW-DF2 by 0.30 eV (59%). A second check judged r²SCAN+rVV10's mean errors by pass marks that we fixed beforehand. Its measurements are mostly of small molecules, and its desorptions mostly of weakly bound ones, near 200 K. The 55 free-energy barriers to desorption from metals were 22% off, mostly too high, which passes, but is no better than guessing one value for all (rev-vdW-DF2 was 30% off, mostly too low, and misses). Without Au and Ag r²SCAN+rVV10's error is 32%, which would miss. The 31 on bare oxides and graphite were 18% off, which passes (rev-vdW-DF2 was 29% off, and misses). The 20 prefactors of desorption were 1.5 decades off, mostly too high, which only just passes, but is no better than guessing one value for all. The 16 free-energy barriers to a first reaction on metals were 26% off, mostly too low, which misses (rev-vdW-DF2 was 26% off, mostly too low, and misses). The 14 free-energy barriers to a layer's decomposition on metals were 51% off, mostly too high, which misses, and is no better than guessing one value for all (rev-vdW-DF2 was 50% off, and misses). The worst was four times too high, in a perfect layer that left its fragments no free site, and 3 more layers gave no value. The 10 chances that a precursor reacts at a collision were 4.2 decades off, too high in 8, which misses, and is no better than guessing one value for all (rev-vdW-DF2 was 4.0 decades off, too high in 8, and misses). About half of those references are our estimates from the dose that saturates a face, whereas the calculation is for its best site. The 12 chances that H₂ or CH₄ reacts at a collision with a metal were 1.6 decades off, too high in 12, which passes (rev-vdW-DF2 was 1.0 decades off, too high in 10, and passes). The 43 full layers' densities were 27% off, which misses. On metals the outcome was right for 42 of 43 molecules that react on heating, and 18 of 27 that leave whole, which misses. Another 5 of its slowest cases hadn't ended. No rate was checked for a precursor of Mo, Ru or Hf, on a native oxide, or for any precursor on a layer. The Al₂O₃ slab isn't in its lowest form. The values here count from the slab as it was prepared, unless they say otherwise.", "definitions": "Energies are electronic ones, in eV, with no zero-point term. A binding energy, a top and a reaction energy count from the surface and the molecule apart, and are negative where they lie lower. A reaction's top is its highest saddle, or what stands in for one, and its products may lie higher still. Its barrier is that top above the whole molecule's bound state, as it's given. No barrier was searched between that state and the gas or a path's start, so the desorption barrier is taken as the binding's size. A reaction's values are those of the site where its path was followed, and its product may lie lower at another. A table of the fastest reaction's rates takes each method's own fastest at each temperature. But on a layer each reaction's way in from the gas was followed too, and gives the top where it's the harder step. A layer's loss counts from the intact layer, with any co-reactant apart. It's that of one of the better-held molecules, so a weaker one may go sooner, and the last ones later. A method that has no value for it is given r²SCAN+rVV10's in the fates. Those and the uptakes are a freshly dosed layer's, before any co-reactant. A star marks what is bound to the surface, and ·H a molecule or ligand that has taken up a hydrogen.", "rates": {"about": "Rates are by transition-state theory, from each named method's energies on r²SCAN+rVV10's structures, with a value for each temperature. The spread is the range of the methods' logarithms. rev-vdW-DF2 and optB88-vdW are close kin, so their agreement shows little. Gases are ideal, with their translation, rigid rotation, symmetry number and spin. Calculated vibrations are r²SCAN+rVV10's harmonic ones, of the whole molecule and of the surface's light atoms that it engages. A small imaginary one counts as real, and any under 50 cm⁻¹ is raised to that. Vibrations from the clean face are r²SCAN+rVV10's harmonic ones for the same sort of state without the inhibitor, so they leave out any entropy that crowding takes. Estimated vibrations come from a rule of ours, which turns a gas's rigid motions into soft vibrations and is fitted to calculated ones, so their prefactors are only typical ones. On 919 calculated states, most of them outside that fit, it misses the free energy's thermal part by 12% on average (about 13-fold in a rate at 280 °C), and by far more with bulky ligands, so it's shifted to match a like calculated state where there is one. Every site is taken to cover 0.2 nm², to match the calculated one, to ignore its neighbours and to trap each molecule that strikes it while it's empty. Desorption follows from that by detailed balance. “At once” marks a constant over kT/h, about 10¹³ s⁻¹, where this theory fails and no spread is given. A reaction's rate is how fast an unreacted site is converted for good, if that were its only reaction. A product can fall back until its by-product leaves, or until a further step uses it up, which is assumed to take a second. Only the time that a site spends unreacted is counted, so a rate can exceed that step's. A reaction with no barrier, whose product lies below the bound molecule, is taken straight from the gas, with no wait as that molecule, so its rate is an upper limit. A layer's group that leaves as a molecule counts as lost only once it's in the gas. An H atom that splits off an arriving molecule on a metal is assumed not to return. The rate includes the wait for a molecule, so it can't exceed the collisions, and methods that all reach that limit may still differ on the barrier. Tunnelling, other conformers and a weakly bound molecule's free gliding are left out, so the spread isn't the whole error. These are single steps on an ideal face, and not rates of growth.", "celsius": [250, 400, 550], "pressures_Pa": {"precursor": 10, "inhibitor": 100, "co-reactant": 100}}, "surfaces": {"TiN(100)": {"is": "bare TiN(100)", "work_function_eV": {"r²SCAN+rVV10": 2.79}}, "Al₂O₃": {"is": "amorphous Al₂O₃ with 7.2 OH per nm²", "note": "This is one patch of 1.1 nm² of one glass, whose sites differ from each other and from other patches'.", "its_form_here": "These are the values of another form of the surface, 0.15 eV below the prepared one in r²SCAN+rVV10, to which it relaxed once a molecule was taken off.", "slab's_band_edges_from_the_vacuum_eV": {"r²SCAN+rVV10": {"highest_filled": -6.02, "lowest_empty": -1.62}, "HSE06-D3(BJ)": {"highest_filled": -6.81, "lowest_empty": -1.44}}}}, "precursor_on_the_clean_surfaces": {"TiN(100)": {"whole_molecule": {"held_by": "4 bonds between its Cl and the face's Ti and 1 bond between its Mo and the face's N", "shortest_distances_Å": {"its Cl to the face's Ti": 2.42, "its Mo to the face's N": 2.23}, "its_most_stretched_bond": "Mo–Cl, by 10%", "bader_charge_of_the_bound_molecule_e": -1.43, "binding_energy_eV": {"r²SCAN+rVV10": -6.57, "rev-vdW-DF2": -5.69, "optB88-vdW": -5.89, "spread": "0.88 eV (13%)"}, "vibrations": "calculated", "desorption": {"log10_prefactor_per_second_at_400_C": 18.9, "log10_rate_constant_per_second": {"r²SCAN+rVV10": [-43.1, -29.3, -20.5], "rev-vdW-DF2": [-34.6, -22.7, -15.1], "optB88-vdW": [-36.6, -24.2, -16.4], "spread": [8.5, 6.6]}}}, "fastest_reaction_by_r²SCAN+rVV10_at_400_C": {"equation": "MoCl₅ → MoCl₄* + Cl*", "doubts": ["Some of these results are doubtful; see the notes after them."], "sort": "scission of its Mo–Cl bond", "lengths_at_its_top_Å": {"Mo–Cl, parting": 3.46}, "bader_charge_of_the_gas's_atoms_at_its_end_e": -1.78, "reaction_energy_eV": {"r²SCAN+rVV10": -6.79, "rev-vdW-DF2": -5.97, "optB88-vdW": -6.19, "spread": "0.82 eV (12%)"}, "vibrations": "calculated", "log10_prefactor_per_second_at_400_C": 12.8, "notes_on_the_results": {"doubts": ["By r²SCAN+rVV10 at 400 °C its product mostly falls back, so its rate rests on the assumed further step, and would be higher if that is quicker."]}}}}, "inhibitor_on_the_clean_surfaces": {"TiN(100)": {"whole_molecule": {"held_by": "2 bonds between its O and the face's Ti", "shortest_distances_Å": {"its O to the face's Ti": 2.34}, "bader_charge_of_the_bound_molecule_e": -0.06, "binding_energy_eV": {"r²SCAN+rVV10": -0.97, "rev-vdW-DF2": -0.8, "optB88-vdW": -0.92, "spread": "0.17 eV (18%)"}, "vibrations": "calculated", "desorption": {"log10_prefactor_per_second_at_400_C": 16.8, "log10_rate_constant_per_second": {"r²SCAN+rVV10": [8.6, 10.5, 11.6], "rev-vdW-DF2": [10.2, 11.7, 12.6], "optB88-vdW": [9.1, 10.8, 11.9], "spread": [1.6, 1.2, 1.0]}}}, "fastest_reaction_by_r²SCAN+rVV10_at_400_C": {"equation": "MeSO₃H → O₃SMe* + H*, by O–H scission, with the H going to the face's N", "doubts": ["Some of these results are doubtful; see the notes after them."], "sort": "scission of its O–H bond at the face's N", "bader_charge_of_the_gas's_atoms_at_its_end_e": -0.45, "reaction_energy_eV": {"r²SCAN+rVV10": -2.48, "rev-vdW-DF2": -2.11, "optB88-vdW": -2.27, "spread": "0.37 eV (15%)"}, "vibrations": "calculated", "notes_on_the_results": {"doubts": ["No barrier was found on the path to its product, so its rate is an upper limit."]}}, "other_reactions": [{"equation": "MeSO₃H → CH₃SO₂* + HO*", "r²SCAN+rVV10": {"reaction_energy_eV": -4.11}, "notes_on_the_results": {"doubts": ["No path was found."]}}]}, "Al₂O₃": {"cell": "1.11 nm², 111 atoms before the gas, 1×1 k-points and 540 eV", "whole_molecule": {"held_by": "1 bond between its O and the face's Al and 1 hydrogen bond between its H and the face's O", "shortest_distances_Å": {"its O to the face's Al": 1.93, "its H to the face's O": 1.39}, "its_most_stretched_bond": "O–H, by 11%", "bader_charge_of_the_bound_molecule_e": -0.1, "binding_energy_eV": {"r²SCAN+rVV10": -1.47, "rev-vdW-DF2": -1.33, "optB88-vdW": -1.43, "HSE06-D3(BJ)": -1.45, "ωB97M-V": -1.41, "spread": "0.14 eV (10%)"}, "vibrations": "calculated", "desorption": {"log10_prefactor_per_second_at_400_C": 18.3, "log10_rate_constant_per_second": {"r²SCAN+rVV10": [4.7, 7.8, 9.7], "rev-vdW-DF2": [6.1, 8.8, 10.5], "optB88-vdW": [5.1, 8.0, 9.9], "HSE06-D3(BJ)": [4.9, 7.9, 9.8], "ωB97M-V": [8.2, 10.0]}}}, "fastest_reaction_by_r²SCAN+rVV10_at_400_C": {"equation": "OH* + MeSO₃H → O₃SMe* + H₂O (one of its paths)", "sort": "condensation of its O–H with the face's O–H group", "lengths_at_its_top_Å": {"O–H, parting": 1.99, "H–O, forming": 0.96, "Al–O, forming": 2.41}, "reaction_energy_with_the_by_product_in_the_gas_eV": {"r²SCAN+rVV10": -1.38, "rev-vdW-DF2": -1.18, "optB88-vdW": -1.31, "HSE06-D3(BJ)": -1.46, "ωB97M-V": -1.51, "spread": "0.33 eV (24%)"}, "desorption_barrier_of_the_by_product_eV": {"r²SCAN+rVV10": 0.9, "rev-vdW-DF2": 0.78, "optB88-vdW": 0.83, "HSE06-D3(BJ)": 0.8, "ωB97M-V": 0.87, "spread": "0.12 eV (13%)"}, "vibrations": "calculated and estimated", "log10_prefactor_per_second_at_400_C": 11.9}, "other_reactions": [{"equation": "MeSO₃H → O₃SMe* + H*, by O–H scission", "r²SCAN+rVV10": {"reaction_energy_eV": -1.65}, "notes_on_the_results": {"doubts": ["No barrier was found.", "At 400 °C its product mostly falls back."]}}, {"equation": "OH* + MeSO₃H → O₃SMe* + H₂O (one of its paths)", "r²SCAN+rVV10": {"reaction_energy_with_the_by_product_in_the_gas_eV": -0.35}, "notes_on_the_results": {"doubts": ["No barrier was found."]}}]}}, "inhibitor_layers": {"TiN(100)": {"form": "a layer of CH₃SO₃ from MeSO₃H, held by O–Ti bonds (MeSO₃H → CH₃SO₃* + ½ H₂)", "doubts": ["Some of these results are doubtful; see the notes after them."], "molecules_in_the_cell": 10, "molecules_per_nm2": 5.6, "height_Å": 4.5, "bonds_to_the_face": {"O–Ti": {"for_each_molecule": 2.0, "mean_Å": 2.04}}, "share_of_the_face_hidden_from_above": 1.0, "widest_opening_from_above_Å": 0.0, "widest_opening_with_one_missing_Å": 3.0, "energy_of_adding_the_first_eV": {"r²SCAN+rVV10": -3.04, "rev-vdW-DF2": -2.67, "optB88-vdW": -2.86, "spread": "0.37 eV (12%)"}, "loss_by_heat": {"equation": "CH₃O₃S* → CH₃O₂S* + O*", "doubts": ["An acid's layer on a metal may also decompose by C–H scission, which wasn't searched, and so may go far sooner than this.", "Some of these results are doubtful; see the notes after them."], "reaction_energy_eV": {"r²SCAN+rVV10": 1.74, "rev-vdW-DF2": 1.55, "optB88-vdW": 1.37, "spread": "0.37 eV (21%)"}, "vibrations": "calculated and estimated", "log10_rate_of_crossing_its_top_per_molecule_per_second": {"r²SCAN+rVV10": [-5.6, -1.3, 1.5], "rev-vdW-DF2": [-3.3, 0.5, 3.0], "optB88-vdW": [-2.1, 1.4, 3.7], "spread": [3.5, 2.7, 2.2]}, "notes_on_the_results": {"doubts": ["By r²SCAN+rVV10 at 400 °C its product mostly falls back, so its rate of crossing is an upper limit on its decomposing by this path.", "In CH₃O₃S* → CH₃O₂S* + O* nothing was followed to the gas. Its products lie where the path ended, which may be far above their lowest places. So the molecule may decompose nearly as fast as it crosses that top."]}}, "loss_by_H₂": {"equation": "CH₃O₃S* + H₂ → MeSO₃H + H*", "reaction_energy_with_the_by_product_in_the_gas_eV": {"r²SCAN+rVV10": 3.37, "rev-vdW-DF2": 3.03, "optB88-vdW": 3.29, "spread": "0.34 eV (10%)"}, "vibrations": "calculated", "log10_rate_per_molecule_per_second": {"r²SCAN+rVV10": [-22.6, -16.1, -12.4], "rev-vdW-DF2": [-21.3, -15.7, -12.1], "optB88-vdW": [-22.1, -16.1, -12.4], "spread": [1.3, 0.4, 0.3]}}, "notes_on_the_results": {"doubts": ["The program warned of the cell with 11 molecules (density in vacuum)."]}}}, "precursor_on_a_full_layer": {"TiN(100)": {"note": "These take the layer as given, though r²SCAN+rVV10 doesn't show it to stay at 550 °C.", "cell": "1.78 nm², with 240 atoms in the slab and its layer, 2×2 k-points and a cutoff of 540 eV", "doubts": ["Some of these results are doubtful; see the notes after them."], "whole_molecule": {"held_by": "the charge that it has traded with the surface, with no bond or hydrogen bond, going by distances", "shortest_distances_Å": {"its Cl to an inhibitor's H": 2.65}, "height_of_its_Mo_above_the_undisturbed_layer's_highest_heavy_atom_Å": 3.7, "bader_charge_of_the_bound_molecule_e": -0.57, "binding_energy_eV": {"r²SCAN+rVV10": -1.07, "rev-vdW-DF2": -0.81, "optB88-vdW": -1.03, "spread": "0.26 eV (24%)"}, "vibrations": "estimated", "desorption": {"log10_prefactor_per_second_at_400_C": 16.8, "log10_rate_constant_per_second": {"r²SCAN+rVV10": [7.9, 9.9, 11.2], "rev-vdW-DF2": [10.4, 11.9, 12.8], "optB88-vdW": [8.3, 10.2, 11.4], "spread": [2.0, 1.6]}}}, "notes_on_the_results": {"doubts": ["The bound precursor is partly or wholly an ion, with no bond to the face or the layer. Such ions repel, so this binding holds only for about one to a cell, and doesn't show that they would fill the sites. No hybrid checked that transfer of charge, which semilocal functionals tend to overstate."]}}, "Al₂O₃": {"note": "These take the layer as given, though r²SCAN+rVV10 doesn't show it to stay at 550 °C.", "cell": "1.11 nm², with 135 atoms in the slab and its layer, 1×1 k-points and a cutoff of 540 eV", "whole_molecule": {"held_by": "bonding of its Mo to an inhibitor's O and hydrogen bonding of its Cl to the face's H", "shortest_distances_Å": {"its Cl to the face's H": 2.12, "its Mo to an inhibitor's O": 2.11}, "height_of_its_Mo_above_the_undisturbed_layer's_highest_heavy_atom_Å": 0.6, "bader_charge_of_the_bound_molecule_e": -0.11, "binding_energy_eV": {"r²SCAN+rVV10": -1.15, "rev-vdW-DF2": -0.86, "optB88-vdW": -1.15, "HSE06-D3(BJ)": -1.23, "spread": "0.37 eV (32%)"}, "vibrations": "estimated", "desorption": {"log10_prefactor_per_second_at_400_C": 17.4, "log10_rate_constant_per_second": {"r²SCAN+rVV10": [7.7, 9.8, 11.2], "rev-vdW-DF2": [10.5, 12.1, 13.0], "optB88-vdW": [7.6, 9.8, 11.2], "HSE06-D3(BJ)": [6.9, 9.3, 10.7], "spread": [3.6, 2.8, 2.3]}}}, "other_reactions": [{"equation": "MoCl₅ → MoCl₄* + Cl*", "doubts": ["Some of these results are doubtful; see the notes after them."], "r²SCAN+rVV10": {"reaction_energy_eV": -0.14}, "notes_on_the_results": {"doubts": ["At 400 °C its product mostly falls back.", "Its product is a neutral MoHOCl₄ with no bond to the face or the layer, which could desorb. That wasn't calculated, so its rate isn't that of anything's staying, and leaves out any escape before that product falls back.", "The search drew one of the face's own O atoms 3.6 Å up in the products, and the energies include that. No barrier to that was calculated.", "Other bonds changed too, or an inhibitor was pushed up, and the energies include that."]}}, {"equation": "O–H* + MoCl₅ → O–MoCl₄* + HCl", "doubts": ["Some of these results are doubtful; see the notes after them."], "r²SCAN+rVV10": {"reaction_energy_with_the_by_product_in_the_gas_eV": -0.77}, "notes_on_the_results": {"doubts": ["Its saddle wasn't followed down to the reactants and the products.", "The search drew one of the face's own O atoms 2.0 Å up, and the energies include that. No barrier to that was calculated.", "The search drew one of the face's own O atoms 2.3 Å up in the products, and the energies include that. No barrier to that was calculated.", "Other bonds changed too, or an inhibitor was pushed up, and the energies include that."]}}]}}, "precursor_on_a_layer_with_one_molecule_missing": {"TiN(100)": {"note": "These take the layer as given, though r²SCAN+rVV10 doesn't show it to stay at 550 °C.", "cell": "1.78 nm², with 232 atoms in the slab and its layer, 2×2 k-points and a cutoff of 540 eV", "doubts": ["Some of these results are doubtful; see the notes after them."], "whole_molecule": {"held_by": "the charge that it has traded with the surface, with no bond or hydrogen bond, going by distances", "shortest_distances_Å": {"its Cl to an inhibitor's H": 2.44}, "height_of_its_Mo_above_the_undisturbed_layer's_highest_heavy_atom_Å": 1.6, "bader_charge_of_the_bound_molecule_e": -0.76, "binding_energy_eV": {"r²SCAN+rVV10": -1.61, "rev-vdW-DF2": -1.1, "optB88-vdW": -1.43, "spread": "0.51 eV (32%)"}, "vibrations": "estimated", "desorption": {"log10_prefactor_per_second_at_400_C": 16.8, "log10_rate_constant_per_second": {"r²SCAN+rVV10": [2.7, 5.9, 7.8], "rev-vdW-DF2": [7.7, 9.7, 11.0], "optB88-vdW": [4.4, 7.2, 8.9], "spread": [5.0, 3.8, 3.2]}}}, "notes_on_the_results": {"doubts": ["The bound precursor is partly or wholly an ion, with no bond to the face or the layer. Such ions repel, so this binding holds only for about one to a cell, and doesn't show that they would fill the sites. No hybrid checked that transfer of charge, which semilocal functionals tend to overstate."]}}, "Al₂O₃": {"note": "These take the layer as given, though r²SCAN+rVV10 doesn't show it to stay at 550 °C.", "cell": "1.11 nm², with 129 atoms in the slab and its layer, 1×1 k-points and a cutoff of 540 eV", "doubts": ["Some of these results are doubtful; see the notes after them."], "whole_molecule": {"held_by": "bonding of its Mo to an inhibitor's O and hydrogen bonding of its Cl to the face's H", "shortest_distances_Å": {"its Cl to the face's H": 2.33, "its Mo to an inhibitor's O": 2.2}, "height_of_its_Mo_above_the_undisturbed_layer's_highest_heavy_atom_Å": -0.4, "bader_charge_of_the_bound_molecule_e": -0.09, "binding_energy_eV": {"r²SCAN+rVV10": -1.13, "rev-vdW-DF2": -0.91, "optB88-vdW": -1.2, "HSE06-D3(BJ)": -1.14, "spread": "0.29 eV (26%)"}, "vibrations": "estimated", "desorption": {"log10_prefactor_per_second_at_400_C": 17.4, "log10_rate_constant_per_second": {"r²SCAN+rVV10": [6.5, 9.0, 10.5], "rev-vdW-DF2": [8.7, 10.6, 11.9], "optB88-vdW": [5.8, 8.4, 10.0], "HSE06-D3(BJ)": [6.4, 8.9, 10.4], "spread": [2.9, 2.2, 1.9]}}}, "fastest_reaction_by_r²SCAN+rVV10_at_400_C": {"equation": "O–H* + MoCl₅ → O–MoCl₄* + HCl", "doubts": ["Some of these results are doubtful; see the notes after them."], "sort": "exchange of its Cl with the face's O–H", "lengths_at_its_top_Å": {"O–H, parting": 1.28, "H–Cl, forming": 1.49, "Mo–O, forming": 1.87}, "reaction_energy_with_the_by_product_in_the_gas_eV": {"r²SCAN+rVV10": -0.55, "rev-vdW-DF2": -0.49, "optB88-vdW": -0.76, "HSE06-D3(BJ)": -0.83, "spread": "0.34 eV (62%)"}, "vibrations": "calculated and from the clean face and estimated", "log10_prefactor_per_second_at_400_C": 13.2, "notes_on_the_results": {"doubts": ["In DFT its products didn't keep the equation's bonds while they lay together on the surface, so only their energy apart is given.", "Other bonds changed too, or an inhibitor was pushed up, and the energies include that."]}}, "other_reactions": [{"equation": "MoCl₅ → MoCl₄* + Cl*", "doubts": ["Some of these results are doubtful; see the notes after them."], "r²SCAN+rVV10": {"reaction_energy_eV": -1.48}, "notes_on_the_results": {"doubts": ["At 400 °C its product mostly falls back.", "Its saddle wasn't followed down to the reactants and the products.", "Its saddle is so flat that the precursor's and the reacting atoms' vibrations show no unstable mode, so it may be only a shoulder.", "Other bonds changed too, or an inhibitor was pushed up, and the energies include that."]}}], "notes_on_the_results": {"doubts": ["Other bonds changed too, or an inhibitor was pushed up, and the energies include that.", "D3's coefficients for Mo switch near these structures, by a step of about 0.11 eV for each such atom, so HSE06-D3(BJ)'s values are less sure."]}}}}